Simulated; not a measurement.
{"material": "amorphous Si₄₂Ti₃₂Ge₂₆ oxide", "nominal_atomic_percent": {"Ge": 8.67, "O": 66.67, "Si": 14.0, "Ti": 10.67}, "how_its_cells_were_made": "The learned potential PET-MAD-S 1.6 cooled 6 melts of about 100 atoms (starting temperature 3900 to 4200 K) at 86 to 93 K/ps, with its pressure corrected to DFT's, to 45% of their starting temperature, and then to 300 K in a few ps. VASP, in r²SCAN+rVV10 without spin, then relaxed each glass's atoms and volume at 0 K. Springs kept the hot anions from pairing. So fast a quench leaves more disorder than a real glass has, and the composition may really crystallise or unmix.", "cells": 6, "density": {"method": "The volume that VASP's r²SCAN+rVV10 gave after the learned potential's quench.", "known_error": "It was 4% from the measured density (root mean square) in 45 oxide glasses and dense films.", "g_per_cm3": 3.08}, "thermal_conductivity": {"method": "Calculated by the harmonic theory of Allen and Feldman, in r²SCAN+rVV10 without spin, by our plane-wave PAW DFT code. That relaxed each cell's atoms again at its volume, to 0.003 eV/Å, and found its force constants by perturbation theory, at 500 eV and Γ. They were interpolated to 4×4×4 wavevectors, with the long-ranged forces of the Born charges. A mode's diffusivity sums its couplings to the others by the heat flux, and we gave that sum's delta function a Gaussian's standard deviation of 1.3 to 1.4 meV, which is four spacings of the lower half of the modes. The modes have Bose–Einstein statistics, and the structure is frozen at every temperature. Anharmonicity, the long free paths of sound waves, any electrons' heat and a film's interfaces are left out.", "known_error": "It usually reads low, and it failed its check on films. For about 55 bulk oxide glasses at room temperature, it gave a median 0.8 of the measured value, and 0.65 to 1.1 for eight in ten. About a quarter of those were measured as diffusivities, which we multiplied by our own heat capacities. For 19 oxide and nitride films the median was 0.8 too, but that range was 0.5 to 1.6, and it predicted the changes between one laboratory's films no better than assuming none. In–Zn and In–Ga–Zn oxides read 0.45 to 0.75, and no oxide of Hf or Zr could be checked. Other temperatures are nearly unchecked, and the cold values can be much lower still, as Si₃N₄'s was at 100 K.", "numerical_tests": "In tests on three to fourteen oxide cells each, other k-points, a higher cutoff or HSE06 moved the value at 300 K by under 2%. Twice the atoms moved Al₂O₃'s by 2%, and SiO₂'s by −1 ± 8%. VASP's force constants, with our own sum, agreed within 3% in two cells.", "cautions": ["Some of these results are doubtful; see the notes after them."], "at_300_k_w_per_m_k": 0.794, "its_standard_error_over_the_cells": 0.03, "by_cell_at_300_k_w_per_m_k": {"1": 0.687, "2": 0.835, "3": 0.792, "4": 0.875, "5": 0.818, "6": 0.76}, "thermal_diffusivity_at_300_k_mm2_per_s": 0.408, "by_temperature_w_per_m_k": {"100 K": 0.432, "150 K": 0.578, "200 K": 0.674, "250 K": 0.743, "300 K": 0.794, "400 K": 0.865, "500 K": 0.909, "600 K": 0.938}, "notes_on_the_results": {"cautions": ["In cells 3 and 5, some interpolated modes away from Γ are imaginary, and are left out."]}}, "minimum_thermal_conductivity": {"method": "Cahill and Pohl's formula, for comparison, with the speeds of sound from Voigt's averages of VASP's r²SCAN+rVV10 elastic constants. For those a learned potential proposed how the ions follow a strain.", "known_error": "For about 75 oxides and nitrides, the value at 300 K was a median 1.0 times the measured one, and 0.7 to 1.6 for eight in ten. Such cells' Young's moduli average about a fifth under the measured ones, so the speeds are probably a tenth low.", "longitudinal_and_transverse_speeds_km_per_s": [5.15, 2.91], "at_300_k_w_per_m_k": 0.94, "at_high_temperature_w_per_m_k": 1.1}, "thermodynamics": {"method": "Our harmonic sums over the same r²SCAN+rVV10 modes of our DFT code, at constant volume.", "known_error": "They weren't checked against measurements. They leave out anharmonicity, expansion, the glass transition and the configurational entropy.", "heat_capacity_j_per_g_k": {"100 K": 0.246, "150 K": 0.375, "200 K": 0.48, "250 K": 0.564, "300 K": 0.632, "400 K": 0.731, "500 K": 0.794, "600 K": 0.836}, "vibrational_entropy_at_300_k_j_per_k_and_mole_of_atoms": 16.6, "zero_point_energy_mev_per_atom": 88.7}, "vibrations": {"method": "Our sums over the same harmonic r²SCAN+rVV10 modes and Allen–Feldman diffusivities of our DFT code, with the cells pooled. A participation ratio is 1 where all atoms share a mode's energy equally.", "known_error": "They weren't checked against measurements. In four cells of various glasses, VASP's wavenumbers agreed within about 5 cm⁻¹ (root mean square). So small a cell describes the lowest band poorly, and overstates a localised mode's participation ratio.", "columns": ["per cent of the modes", "their mean diffusivity in mm²/s", "per cent of the conductivity at 300 K", "their mean participation ratio at Γ", "per cent of the infrared intensity at Γ, by the Born charges of every cell"], "by_wavenumber_per_cm": {"0 to 100": [7.5, 0.778, 21.4, 0.44, 0.2], "100 to 200": [14.1, 0.585, 29.5, 0.48, 0.9], "200 to 300": [15.7, 0.435, 22.6, 0.45, 4.3], "300 to 400": [13.1, 0.297, 11.6, 0.42, 8.0], "400 to 500": [9.5, 0.209, 5.1, 0.33, 7.9], "500 to 600": [7.2, 0.189, 2.9, 0.27, 8.0], "600 to 700": [7.7, 0.173, 2.4, 0.23, 11.0], "700 to 800": [6.0, 0.163, 1.4, 0.17, 12.3], "800 to 900": [4.8, 0.197, 1.0, 0.15, 15.1], "900 to 1000": [6.0, 0.198, 1.0, 0.16, 15.2], "1000 to 1100": [5.5, 0.248, 0.9, 0.15, 12.6], "1100 to 1200": [2.7, 0.206, 0.3, 0.09, 4.0], "1200 to 1300": [0.2, 0.08, 0.0, 0.02, 0.7]}}, "dielectric_response": {"method": "Perturbation theory in r²SCAN+rVV10 by our DFT code, on a shifted 2×2×2 mesh, with the ions' part from the harmonic modes at Γ. One soft mode can dominate that part in a cell, so these are medians over every cell.", "known_error": "These weren't themselves checked against measurements. In 356 oxide cells both constants were a median 2% above those of a method in VASP, whose static constant erred by about 25% against measured oxides. That one was 1.6 to 1.8 times too high for five of nine films with much La or Zr, and only 0.4 to 0.6 of the four highest measured constants, those of Nb₂O₅, SrTa₂O₆, LaLuO₃ and a bismuth borate.", "electronic_dielectric_constant": 2.98, "static_dielectric_constant": 7.28, "mean_born_charges_e": {"Ge": 3.56, "O": -1.89, "Si": 3.59, "Ti": 4.27}}, "run_times": ["r²SCAN+rVV10 relaxation, perturbation theory with a field and Allen–Feldman sums in our DFT code, 6 runs (96 to 102 atoms): 449 to 755 s each on 16 vCPUs (AMD EPYC)."]}